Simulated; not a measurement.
{"formula": "RuO(SO4)", "space_group": "C2/c", "property": "refractive index and optical absorption", "method": {"name": "r²SCAN by independent particles, moved to HSE06's gap, without excitons, local fields, phonons or spin–orbit coupling", "program": "dft", "known_error": "We have no test on magnets, and in our tests on 54 other crystals with direct gaps over 1.2 eV, it missed the refractive index measured below the gap by 3% on average."}, "notes": ["The onsets share the error of HSE06's gap. In our one test on a magnet of a 4d or 5d metal HSE06's gap was about 2 eV wider than the measured one, and in 44 magnetic insulators of 3d metals it missed by 0.7 eV on average.", "The remaining notes are on the crystal's structure and ground state.", "r²SCAN can choose the wrong magnetic order, or give one to a crystal that really has none."], "caution": "Some of these results are doubtful; see the notes after them.", "structure": {"cell": {"a": 7.299, "b": 7.083, "c": 7.156, "beta": 119.5}, "sites": [["Ru", "4a", 0, 0, 0], ["S", "4e", 0, 0.3949, 0.25], ["O", "4e", 0, 0.9433, 0.25], ["O", "8f", 0.0139, 0.2803, 0.4292], ["O", "8f", 0.1807, 0.4734, 0.8326]], "relaxed_in": "r²SCAN", "starting_structure": "a calculated one from the Alexandria database"}, "values": {"refractive_index_at_long_wavelengths": 2.68, "electronic_permittivity": 8.16, "refractive_index_at_589_nm": 3.62, "refractive_index_at_589_nm_by_polarisation": {"along b": 2.05, "perpendicular to the bc plane": 2.12, "along c": 6.7}, "birefringence_at_long_wavelengths": 2.114, "birefringence_at_589_nm": 4.648, "abbe_number": null, "onset_of_direct_absorption_at_1_per_μm_eV": 2.3, "onset_above_band_gap_eV": 0.14, "onset_of_direct_absorption_at_10_per_μm_eV": 2.34, "direct_absorption_at_589_nm_per_μm": 0, "efficiency_of_an_ideal_solar_cell_0.5_μm_thick_by_direct_absorption_percent": 15.3}, "ground_state": {"method": "r²SCAN", "program": "dft", "energy_above_hull_meV_per_atom": 9, "magnetic_order": "antiferromagnetic"}, "notes_on_the_results": {"notes": ["Every transition is moved up by 1.42 eV, which makes the least direct gap 2.30 eV, as in HSE06. The band gap in HSE06 is 2.16 eV, and without phonons nothing is absorbed between the two.", "The transition across r²SCAN's least direct gap is forbidden or nearly so: its Kane energy 2|p|²/m is under 0.01 eV. The first transition at that point whose mean Kane energy is 1 eV or more lies 0.10 eV higher. But absorption is strong just above that gap, so the transition across the least direct gap doesn't describe the edge.", "The polarisations' onsets lie close together: their spread, from where one reaches 1 per μm to where all do, is 0.04 eV.", "Up to 9 eV, the mean ε₂, smoothed, has peaks of 38 at 2.5 eV, 3.9 at 5.5 eV and 2.8 at 8.3 eV.", "The mean index rises by 0.2758 from 656 to 486 nm, for an Abbe number of 9.6, which doesn't count, since the crystal absorbs at or near those wavelengths.", "The mean indices, the absorption, its onsets and the efficiency are from n and k averaged over the three principal polarisations, whose permittivities are the eigenvalues of the complex tensor. The electronic permittivity is the mean of those eigenvalues in the static limit, and so needn't be the mean index squared.", "Sunlight (AM1.5G) offers 11.4 mA/cm² above the band gap of 2.16 eV, of which a film 500 nm thick on a mirror, with no reflection at its front, absorbs 9.0 by direct transitions. With only the radiative loss of a perfect absorber with that gap, a film's efficiency would be 15.3%. That is as uncertain as the absorption near the edge.", "The shift exceeds the gap that it corrects, so the strength of the absorption near the edge is uncertain. Where that absorption is strong, the index is uncertain too, even at long wavelengths. In a magnet one shift for all transitions is crude, and those within an ion's own shell, which colour many such crystals, are missing.", "The remaining notes are on the crystal's structure and ground state.", "The crystal lies 9 meV per atom above another structure of this formula, one from our own calculations in space group C2/c too but with its atoms arranged differently.", "Without a U, the gap in r²SCAN of a compound with moments on an open d shell can be several times too narrow.", "The ground state leaves out spin–orbit coupling, which is strong on Ru, and can change or remove the moments, and with them the order and any gap."]}, "run_times": {"this_property": ["HSE06 single point with band energies (28 atoms, 3×3×3 k-mesh, bands at 9 k-points, spin-polarised): 90 s on 16 vCPUs (AMD EPYC).", "r²SCAN single point with independent-particle optics, 2 runs (28 atoms, 120 k-points, spin-polarised): 31 s (1 k-point for the optics, 55 empty bands) and 48 min (94 empty bands) on 16 vCPUs (AMD EPYC).", "Together these used 13 vCPU-hours."]}}